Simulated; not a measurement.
{"formula": "AgCuZnSiTe4", "space_group": "I-4", "property": "effective masses", "method": {"name": "r²SCAN+rVV10 without spin–orbit coupling or phonons, as the bare bands' conductivity masses, averaged over each edge's carriers at 300 K", "program": "The DFT code and BoltzTraP2 26.3.1", "known_error": "In our tests against HSE06 with spin–orbit coupling, r²SCAN's mean masses were 8% off for the electrons of 12 semiconductors and 13% off for the holes of nine, which were mostly too light."}, "notes": ["A carrier's mass is the harmonic mean over directions.", "The distance to the next band is the least at one k-point, among the states within 0.1 eV of the edge.", "Spin–orbit coupling on its heavy atoms can change the masses markedly.", "Spin–orbit coupling splits a degenerate valence top, and can make the holes' density-of-states mass lighter.", "The remaining notes are on the crystal's structure and ground state.", "The ground state's two gaps alone don't show whether spin–orbit coupling has inverted the bands.", "r²SCAN+rVV10 puts Cu's and Ag's filled d levels too high, so such a compound's gap is typically 0.6 to 1.1 eV too narrow, and can close.", "With spin–orbit coupling a gap in r²SCAN+rVV10 is usually too narrow, unless the bands are inverted, so it needn't be nearer the real one than the gap without."], "values": {"electron_mass_mₑ": 0.18, "electron_masses_by_direction_mₑ": {"in the ab plane": 0.16, "along c": 0.22}, "electron_density_of_states_mass_mₑ": 0.22, "effective_density_of_conduction_states_at_300_K_per_cm3": 2.5e+18, "conduction_bottom_at": "Γ", "distance_to_the_next_conduction_band_eV": 0.9, "hole_mass_mₑ": 0.43, "hole_masses_by_direction_mₑ": {"in the ab plane": 0.43, "along c": 0.44}, "hole_density_of_states_mass_mₑ": 0.95, "effective_density_of_valence_states_at_300_K_per_cm3": 2.3e+19, "valence_top_at": "Γ", "distance_to_the_next_valence_band_eV": 0.0}, "structure": {"cell": {"a": 6.038, "c": 12.174}, "sites": [["Ag", "2a", 0, 0, 0], ["Cu", "2b", 0, 0, 0.5], ["Zn", "2c", 0, 0.5, 0.25], ["Si", "2d", 0, 0.5, 0.75], ["Te", "8g", 0.228, 0.2461, 0.6266]], "relaxed_in": "r²SCAN+rVV10", "starting_structure": "a calculated one from the Open Quantum Materials Database"}, "ground_state": {"method": "r²SCAN+rVV10", "program": "dft", "energy_above_hull_meV_per_atom": 26, "magnetic_order": "none"}, "notes_on_the_results": {"notes": ["Two bands meet at the valence top."]}, "run_times": {"this_property": ["r²SCAN+rVV10 single point with band energies (8 atoms, 5×5×5 k-mesh, bands at 39 k-points): 31 s on 4 vCPUs (AMD EPYC).", "r²SCAN+rVV10 single point with band energies, 5 runs (8 atoms, 5×5×5 k-mesh): from 31 s (bands at 180 k-points) to 55 s (bands at 265 k-points) on 16 vCPUs, summing to 3.5 min.", "BoltzTraP2, band interpolation and Boltzmann transport (8 atoms, 4 bands, 713 irreducible k-points): 25 s on 4 vCPUs (AMD EPYC).", "Together these used 59 vCPU-minutes."]}}